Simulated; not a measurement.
{"formula": "CaAg6Al4", "space_group": "P-6m2", "property": "relaxed structure and formation energy", "method": {"name": "r²SCAN", "program": "our DFT code", "known_error": "On alloys and other crystals with few anions or none in our tests, it missed measured formation enthalpies by 0.05 eV per atom and volumes by 1.5% on average. Its competing phases and elements may have used any of our builds. Put on one zero, their energies agreed within 0.13 meV per atom in nine of ten, but about one magnetic run in fifty ended in another state."}, "notes": ["A learned potential took the relaxation's first steps, and DFT finished it. No distortion of lower symmetry was looked for, except any that an order of spins or orbitals brings, so the crystal may be unstable against one.", "The hull is built from a list of measured and predicted phases of these elements, in the same method. Most of those were relaxed by a learned potential and then loosely by DFT, which in a few left the potential's cell as it was.", "In our tests the cohesive energies of 22 transition metals missed by 0.4 eV per atom on average, and a compound carries its elements' errors in proportion.", "The states at the Fermi level are averaged over about 0.1 eV.", "A label such as Ag1 counts that element's sites, in the structure's order.", "The formation energy is relative to fcc Ca, fcc Ag and fcc Al.", "Our list of phases has no other structure of this formula, so none was compared."], "structure": {"cell": {"a": 7.396, "c": 4.317}, "sites": [["Ca", "1a", 0, 0, 0], ["Ag", "3j", 0.5351, 0.4649, 0], ["Ag", "3k", 0.2023, 0.7977, 0.5], ["Al", "1c", "1/3", "2/3", 0], ["Al", "3k", 0.7977, 0.2023, 0.5]], "relaxed_in": "r²SCAN", "before_relaxation": {"source": "a calculated one from the Alexandria database", "space_group": "P-6m2", "cell": {"a": 7.465, "c": 4.342}, "sites": [["Ca", "1a", 0, 0, 0], ["Ag", "3j", 0.5352, 0.4648, 0], ["Ag", "3k", 0.2015, 0.7985, 0.5], ["Al", "1c", "1/3", "2/3", 0], ["Al", "3k", 0.7982, 0.2018, 0.5]]}}, "values": {"formation_energy_eV_per_atom": -0.121, "energy_above_hull_meV_per_atom": 78, "cohesive_energy_eV_per_atom": 3.18, "band_gap_eV": 0.0, "states_at_fermi_level_per_eV_per_atom": 0.35, "unenhanced_sommerfeld_coefficient_mJ_per_K2_per_mol_of_atoms": 0.83, "density_g_per_cm3": 6.46, "volume_Å3_per_atom": 18.59, "magnetic_order": "none", "dimensions_of_bonding": 3, "is_polar": false, "nearest_neighbours_Å": {"Ag–Al": 2.59, "Ca–Ag": 3.37}, "neighbours": {"Ca": "12 Ag (6 at 3.37 and 6 at 3.73 Å) and 6 Al at 3.37 Å", "Ag1": "5 Al (1 at 2.59 and 4 at 2.74 Å), 6 Ag (2 at 2.92 and 4 at 3.13 Å) and 2 Ca at 3.73 Å", "Ag2": "4 Al (2 at 2.59 and 2 at 2.73 Å), 6 Ag (2 at 2.91 and 4 at 3.13 Å) and 2 Ca at 3.37 Å [distorted cuboctahedron]", "Al1": "9 Ag (3 at 2.59 and 6 at 2.73 Å)", "Al2": "6 Ag (2 at 2.59 and 4 at 2.74 Å), 2 Al at 2.91 Å and 2 Ca at 3.37 Å"}, "lowest_mixture_of_other_formulas": [{"formula": "CaAg8Al4", "space_group": "I4/mmm", "share_of_atoms": 0.788, "formation_energy_eV_per_atom": -0.183, "structure_is_from": "OQMD"}, {"formula": "CaAg2Al3", "space_group": "P6/mmm", "share_of_atoms": 0.182, "formation_energy_eV_per_atom": -0.302, "structure_is_from": "Alexandria"}, {"formula": "Al", "share_of_atoms": 0.03}], "energy_above_that_mixture_meV_per_atom": 78}, "repeats": [{"of": "relaxation and ground state", "report": ["VASP relaxed CaAg₆Al₄ again in r²SCAN, from our DFT code's structure but with its own starting spins, with VASP's own PAW files and energies of the elements. Our DFT code's values are in brackets.", "It has space group P-6m2, with a = 7.369 Å (7.396 Å), c = 4.345 Å (4.317 Å), and no atom shifted by more than 0.005 Å within the cell.", "Formation energy: −0.120 eV per atom (−0.121).", "Volume: 18.58 Å³ per atom (18.59).", "Gap: 0.00 eV (0.00)."], "run_times": {"this_calculation": ["The learned potential PET-OMat, finite-difference Hessian to precondition DFT's relaxation, 2 runs (11 atoms): 12 to 14 s each on 4 vCPUs (AMD EPYC)."]}}], "notes_on_the_results": {"notes": ["No lower state came from starting with parallel spins."]}, "run_times": {"relaxation_and_ground_state": ["The learned potential PET-MAD, first guess at the structure, which DFT may not use (11 atoms): 14 s on 4 vCPUs (AMD EPYC).", "Our DFT code, r²SCAN single point, 5 runs (11 atoms): from 8 s (200 k-points, light settings) to 24 s (200 k-points, spin-polarised, light settings) on 4 vCPUs, summing to 81 s.", "Our DFT code, r²SCAN relaxation (11 atoms, 225 k-points, 5 steps): 9 s on 16 vCPUs (AMD EPYC).", "Our DFT code, r²SCAN single point with band energies (11 atoms, 243 k-points, bands at 116 k-points): 13 s on 16 vCPUs (AMD EPYC).", "Together these used 12 vCPU-minutes."]}}